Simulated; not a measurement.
{"formula": "Sm3BiO3", "space_group": "C2/m", "property": "relaxed structure and formation energy", "method": {"name": "r²SCAN", "program": "our DFT code", "known_error": "On compounds of trivalent lanthanides with 4f in the core in our tests, it missed measured volumes by 1.5% and five formation enthalpies by 0.1 eV per atom on average. Its competing phases and elements may have used any of our builds. Put on one zero, their energies agreed within 0.13 meV per atom in nine of ten, but about one magnetic run in fifty ended in another state."}, "notes": ["A learned potential took the relaxation's first steps, and DFT finished it. No distortion of lower symmetry was looked for, except any that an order of spins or orbitals brings, so the crystal may be unstable against one.", "The values with spin–orbit coupling rest on a further run, with no atom moved. All the others leave it out. In our tests on six compounds, our DFT code and VASP differed by 0.01 eV per atom on average in the coupling's effect on the formation energy.", "The hull is built from a list of measured and predicted phases of these elements, in the same method. Most of those were relaxed by a learned potential and then loosely by DFT, which in a few left the potential's cell as it was.", "A label such as Sm1 counts that element's sites, in the structure's order.", "Our list of phases has no other structure of this formula, so none was compared.", "Sm is calculated as trivalent, with its 4f electrons held in the core, so their moment and levels are left out. Its PAW file is pslibrary's, regenerated with an added f projector that was set by agreement with VASP.", "With spin–orbit coupling a gap in r²SCAN is usually too narrow, so it needn't be nearer the real one than the gap without.", "Its values with spin–orbit coupling are our DFT code's without it, plus the changes that VASP finds in r²SCAN, since our DFT code can't add it with our PAW files that hold 4f electrons in the core."], "caution": "Some of these results are doubtful; see the notes after them.", "structure": {"cell": {"a": 13.465, "b": 4.004, "c": 12.017, "beta": 118.73}, "sites": [["Sm", "4i", 0.1211, 0, 0.4402], ["Sm", "4i", 0.1294, 0, 0.9017], ["Sm", "4i", 0.3475, 0, 0.7953], ["Bi", "4i", 0.3791, 0, 0.3193], ["O", "4i", 0.0632, 0, 0.1978], ["O", "4i", 0.3106, 0, 0.5907], ["O", "4i", 0.3394, 0, 0.9882]], "relaxed_in": "r²SCAN", "before_relaxation": {"source": "a guess, made by putting other elements into another crystal's structure, and relaxing or resizing it with learned potentials", "space_group": "C2/m", "cell": {"a": 13.626, "b": 3.883, "c": 12.139, "beta": 118.7}, "sites": [["Sm", "4i", 0.1228, 0, 0.4406], ["Sm", "4i", 0.1284, 0, 0.9011], ["Sm", "4i", 0.3453, 0, 0.7955], ["Bi", "4i", 0.3823, 0, 0.3242], ["O", "4i", 0.0627, 0, 0.1938], ["O", "4i", 0.3096, 0, 0.5925], ["O", "4i", 0.3367, 0, 0.9866]]}}, "values": {"formation_energy_eV_per_atom": -2.979, "energy_above_hull_meV_per_atom": 18, "band_gap_eV": 0.53, "gap_is_direct": false, "least_direct_gap_eV": 0.9, "density_g_per_cm3": 8.28, "volume_Å3_per_atom": 20.29, "magnetic_order_without_4f_moments": "none", "formation_energy_with_spin_orbit_eV_per_atom": -2.961, "band_gap_with_spin_orbit_eV": 0.42, "least_direct_gap_with_spin_orbit_eV": 0.78, "dimensions_of_bonding": 3, "is_polar": false, "nearest_neighbours_Å": {"Sm–O": 2.26, "Sm–Bi": 3.28}, "neighbours": {"Sm1": "4 O (3 at 2.31 and 1 at 2.63 Å) and 4 Bi (2 at 3.49 and 2 at 3.52 Å)", "Sm2": "4 O (1 at 2.27, 2 at 2.32 and 1 at 2.50 Å) and 2 Bi at 3.28 Å [SmO₄, with angles of 85, 99, 119 and 174°]", "Sm3": "4 O (1 at 2.26, 2 at 2.32 and 1 at 2.37 Å) and 2 Bi at 3.34 Å [SmO₄, with angles of 83, 103, 120 and 167°]", "Bi": "8 Sm at 3.28 to 3.52 Å", "O1": "4 Sm (1 at 2.27, 2 at 2.32 and 1 at 2.63 Å)", "O2": "4 Sm (1 at 2.26 and 3 at 2.31 Å)", "O3": "4 Sm (2 at 2.32, 1 at 2.37 and 1 at 2.50 Å)"}, "shortest_distances_of_other_pairs_Å": {"Sm–Sm": 3.57, "Bi–Bi": 3.98}, "lowest_mixture_of_other_formulas": [{"formula": "Sm2O3", "space_group": "Ia-3", "share_of_atoms": 0.714, "formation_energy_eV_per_atom": -3.724, "structure_is_from": "the Materials Project"}, {"formula": "SmBi", "space_group": "Fm-3m", "share_of_atoms": 0.286, "formation_energy_eV_per_atom": -1.179, "structure_is_from": "the Materials Project"}], "energy_above_that_mixture_meV_per_atom": 18}, "notes_on_the_results": {"notes": ["With a gap as narrow as this crystal's, r²SCAN can put the wrong valley lowest, as it does in Ge.", "Through its 4 O, Sm1 shares edges with 4 Sm, and corners with 4 Sm (Sm–O–Sm 104 to 120°). Through their 4 O, Sm2 and Sm3 each share edges with 2 Sm, and corners with 8 Sm (Sm–O–Sm 100 to 120°). That count leaves out Bi.", "The formation energy is relative to rhombohedral Sm (with weak antiferromagnetic 5d moments in r²SCAN; another order or stacking of that metal may lie slightly lower), rhombohedral Bi and O₂ molecules.", "The relaxed crystal is itself among the listed phases, one built by analogy with a form of Gd₃BiO₃.", "Formation energies here have false steps from one lanthanide to the next. In our tests against measurement, and relative to La₂O₃, the sesquioxides in plain r²SCAN are bound too weakly by 0.4 eV for each Pr, 0.25 for Nd and 0.1 for Sm, and too strongly for Tb to Tm. The steps are smaller in alloys. The energy above the hull mostly cancels these steps. These calculations overstate the lanthanides' contraction. In our r²SCAN tests against measured cells, insulators' volumes were typically 2% too large with Pr or Nd and 1 to 2% too small with Dy to Tm, against 0.5% too large with Y, La or Lu. Sm's empty 4f level may really lie below the conduction band, and narrow the gap.", "No moments survive from a start with parallel spins.", "The band gap is indirect, from the zone-boundary point k = (0, 0, 0.5) to a point near k = (1, 0.3, 0). The least direct gap lies at Γ. Here k is in the reciprocal axes of the conventional cell.", "In VASP's r²SCAN, the gap with spin–orbit coupling is 0.42 eV, against 0.54 eV without it. Spin–orbit coupling changes the gap by at most a third, and on average narrows the direct gaps by under a third of the least one, so the bands are taken not to be inverted by it. Its band edges weren't searched for again with spin–orbit coupling, so its gap with that may be too wide.", "At its size, the gap in r²SCAN is typically 20 to 40% too narrow, by our tests, and can be under half the real one."]}, "run_times": {"relaxation_and_ground_state": ["The learned potential PET-OMat, first guess at the structure, which DFT may not use (14 atoms): 17 s on 4 vCPUs (AMD EPYC).", "Our DFT code, r²SCAN single point, 2 runs (14 atoms): 8 s (36 k-points, spin-polarised) and 9 s (135 k-points) on 4 vCPUs (AMD EPYC).", "Our DFT code, r²SCAN single point (14 atoms, 160 k-points): 5 s on 16 vCPUs (AMD EPYC).", "Our DFT code, r²SCAN relaxation (14 atoms, 80 k-points, 6 steps): 7 s on 16 vCPUs (AMD EPYC).", "Our DFT code, r²SCAN single point with band energies, 2 runs (14 atoms, 108 k-points): 5 s (bands at 49 k-points) and 9 s (bands at 127 k-points) on 16 vCPUs (AMD EPYC).", "Our DFT code, r²SCAN single point with band energies (14 atoms, 108 k-points, bands at 10 k-points): 10 s on 4 vCPUs (AMD EPYC)."]}}